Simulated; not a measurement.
{"formula": "Zr5Cu4Zn", "space_group": "P4/mmm", "property": "Bader charges", "method": {"name": "r²SCAN, with Bader's analysis of the density", "program": "our DFT code", "known_error": "In our tests on over 100 crystals, our DFT code's and VASP's mean charges of an element differed by 0.01 e in the median, and by about 0.3 e at most, in perchlorates, where our DFT code's match a calculation with all the electrons."}, "notes": ["Sites are numbered by element in the order of the structure's list, and are given only where an element's atoms differ by 0.05 e or more.", "A Bader charge is not an oxidation state: in a salt it's usually smaller, and in an alloy it also counts how the atoms share the space.", "Our own script averages the atoms' charges, and gives any maximum of the density on a bond between two like atoms of a non-metal or metalloid to those atoms.", "Electrons between the atoms, as in an electride, count as an atom's unless the density has a maximum there.", "The remaining notes are on the crystal's structure and ground state.", "r²SCAN can give a metal moments that are too large, or that the real one lacks, and can choose the wrong order."], "caution": "The crystal's structure or ground state is in some doubt; see the notes after the results.", "values": {"mean_charges_e": {"Zr": 1.22, "Cu": -1.25, "Zn": -1.08}, "charges_of_unlike_sites_e": {"Zr1": 1.26, "Zr2": 1.23, "Zr3": 1.18}, "mean_basin_volumes_Å3": {"Zr": 16.0, "Cu": 18.9, "Zn": 19.5}}, "structure": {"cell": {"a": 3.265, "c": 16.454}, "sites": [["Zr", "1a", 0, 0, 0], ["Zr", "2g", 0, 0, 0.1983], ["Zr", "2g", 0, 0, 0.3961], ["Cu", "2h", 0.5, 0.5, 0.0975], ["Cu", "2h", 0.5, 0.5, 0.2999], ["Zn", "1d", 0.5, 0.5, 0.5]], "relaxed_in": "r²SCAN", "starting_structure": "a calculated one from the Alexandria database"}, "ground_state": {"method": "r²SCAN", "program": "our DFT code", "energy_above_hull_meV_per_atom": 44, "magnetic_order": "ferromagnetic", "kind_of_order_is_decided_in_this_method": false}, "notes_on_the_results": {"notes": ["The remaining notes are on the crystal's structure and ground state.", "The magnetic order is undecided, since the lowest states are too close to rank with confidence."]}, "run_times": {"this_property": ["Our DFT code, r²SCAN single point with Bader charges (10 atoms, 484 k-points, spin-polarised): 1.7 min on 4 vCPUs (AMD EPYC)."]}}